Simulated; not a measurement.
{"formula": "Co8Ge", "space_group": "I4/mmm", "property": "surface energy and work function", "of": {"face": "(3 0 1)", "termination": "Co8Ge, with Co8Ge at 2.05 Å beneath it as cut"}, "method": {"name": "r²SCAN on a slab", "program": "dft", "known_error": "In our r²SCAN tests on four faces of Fe and Ni, work functions were 0.25 to 1.0 eV too low, and Fe's mean surface energy matched measurement; other magnets' are untested."}, "notes": ["The slab was started in the crystal's magnetic order, and no other was tried at the face.", "The surface stress is rough: in our test on one face of a metal, it went from 0.8 to 1.9 N/m with the mesh and the thickness.", "The moments are sizes, for each element's outermost atoms, however deep those lie. Each is within a sphere whose radius is about 0.4 of its atom's shortest bond, so a change in that bond at the face changes the value by that alone.", "The cut breaks 42.8 Co–Co (2.42 to 2.58 Å) and 12.2 Co–Ge (2.55 Å) bonds per nm², for the two new faces together.", "The slab is bare and stoichiometric. A learned potential (PET-OMat) chose its cut and starting positions, from which r²SCAN relaxed it. A reconstruction may have been missed, and no other thickness was tried.", "The remaining notes are on the crystal's structure and ground state.", "r²SCAN puts the magnetic metals Cr, Fe and Co too low in energy beside many of their compounds, so one that has been made can seem unstable, most of all where that element is among its competing phases.", "r²SCAN can give a metal moments that are too large, or that the real one lacks, and can choose the wrong order."], "values": {"surface_energy_J_per_m2": 1.97, "work_function_eV": 4.92, "tensile_surface_stress_averaged_over_directions_N_per_m": 3.4, "outer_atoms_move_out_from_slab_middle_A": {"Co": {"least": -0.16, "greatest": -0.04}, "Ge": 0.24}, "moment_within_spheres_of_topmost_atoms_μB": {"Co": 1.95}, "their_moment_within_spheres_in_the_crystal_μB": {"Co": 1.88}}, "structure": {"cell": {"a": 7.517, "c": 3.553}, "sites": [["Co", "8h", 0.3284, 0.3284, 0], ["Co", "8i", 0.3391, 0, 0], ["Ge", "2a", 0, 0, 0]], "relaxed_in": "r²SCAN", "starting_structure": "a calculated one from the Alexandria database", "slab": {"atoms": 45, "thickness_A": 10.2, "surface_cell": {"a": 7.52, "b": 7.53, "gamma": 60.0}}}, "ground_state": {"method": "r²SCAN", "program": "dft", "energy_above_hull_meV_per_atom": 48, "magnetic_order": "ferromagnetic"}, "run_times": {"this_property": ["The learned potential PET-OMat, first guess at the structure, which DFT may not use (9 atoms): 7 s on 4 vCPUs (Intel Xeon).", "The learned potential PET-OMat, screening and relaxations of candidate slabs, 3 runs (at most 96 atoms): from 39 s (1 face) to 3.1 min (13 faces) on 16 vCPUs, summing to 4.5 min.", "r²SCAN relaxation in a fixed cell (45 atoms, 25 k-points, spin-polarised, cell with vacuum, 5 steps): 6 s on one H100 GPU.", "r²SCAN single point (45 atoms, 64 k-points, spin-polarised, cell with vacuum): 2.9 min on 16 vCPUs (AMD EPYC).", "r²SCAN single point, 2 runs (9 atoms, spin-polarised): 3.1 min (3,328 k-points) and 4.1 min (2,048 k-points) on 4 vCPUs.", "r²SCAN single point (18 atoms, 1,152 k-points, spin-polarised): 11 s on one H100 GPU.", "r²SCAN relaxation in a fixed cell, 3 runs (spin-polarised, cell with vacuum): from 67 s (18 atoms, 121 k-points, 4 steps) to 3.6 min (54 atoms, 30 k-points, 5 steps) on 16 vCPUs (AMD EPYC), summing to 5.9 min.", "r²SCAN single point, 4 runs (spin-polarised): from 82 s (9 atoms, 2,304 k-points) to 3.2 min (54 atoms, 64 k-points, cell with vacuum) on 16 vCPUs (AMD EPYC), summing to 8.3 min.", "Together these used 6.2 vCPU-hours and 17 s of an H100.", "These runs were for 4 cuts of its faces together."]}}